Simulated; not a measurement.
{"material": "amorphous La₀.₇Sc₀.₃O₁.₀₉N₀.₂₇ on 4H-SiC", "family": "amorphous insulators on GaN and silicon carbide", "design": {"channel": "4H-SiC", "host": "La", "guest": "Sc", "share": 0.3, "nitrogen": 0.2}, "what": "one periodic stack of amorphous La₀.₇Sc₀.₃O₁.₀₉N₀.₂₇ and 4H-SiC(0001), with two interfaces", "formula": "La27Sc12C120H24N13O51Si120", "method": "Quenched from the melt with the learned potential PET-MAD, and partly relaxed in r²SCAN with the channel's inner planes held. The barriers use this stack's line-up, HSE06 edges for the channel, and dielectric-dependent PBE0 edges for the vibrating glass. The channel is two mirrored halves, whose backs are capped with hydrogen and face each other across a gap.", "check_against_measurements": {"summary": "Barriers for holes were compared with 18 photoemission values from three groups, mostly of simple oxides on GaN. A change of insulator within one group's values was 0.63 eV off, against 1.03 eV for predicting no change, but among the metal oxides alone it was hardly better than predicting no change. Barriers for electrons failed the same check (1.6 eV off, no better than no change), and oxynitrides, the interface's own dipole and the other properties are unchecked.", "properties": {"barrier for holes": {"bar": "missed, with an error in a change of 0.63 eV, where 0.5 was allowed and predicting no change gives 1.03", "least_change_taken_as_resolved": "0.65 eV"}}, "failed": {"barrier for electrons": "an error in a change of 1.63 eV, against a bar of 0.50 and 1.60 for predicting no change"}}, "known_limit": "Against 12 measured cases on GaN and SiC, ten of this method's conduction edges were within about 0.8 eV, as often high as low. MgO's was about 3 eV too low, and that of an oxide of Al and Ti 1.5 eV too high. So a change in the barrier for electrons between insulators was no better than predicting none.", "caveats": ["By our own rule, a cell is partly crystallised if its cations' strongest Bragg peak is over half a perfect crystal's. Glassy ones have 0.15 to 0.4 of it, and some lie between.", "The hybrid's gaps of these glasses can miss those of real films by about 2 eV either way. Silica's is 9.9 eV against a measured 8.9 (Afanas'ev and Stesmans, 2000), and MgO's barriers on GaN are 2.3 eV for holes and 0.1 for electrons, against a measured 1.2 and 2.8 (Supardan and colleagues, 2019)."], "quench_ps": 13.8, "partly_crystallised": false, "strongest_bragg_peak_of_the_cations": 0.424, "barriers_ev": {"electrons": 0.467, "holes": 0.195}, "r2scan_gap_at_one_k_point_ev": 0.979, "largest_force_left_ev_angstrom": 0.519, "structure_from_learned_potential": {"lattice_angstrom": [[9.228, 5.328, 0.0], [-9.228, 5.328, 0.0], [0.0, 0.0, 47.166]], "sites_fractional": [["Si", 0.001, 0.5079, 0.5841], ["Si", 0.1642, 0.8344, 0.5799], ["Si", 0.0005, 0.9987, 0.5823], ["Si", 0.1683, 0.3356, 0.5745], ["Si", 0.333, 0.6768, 0.5819], ["Si", 0.3452, 0.1738, 0.586], ["Si", 0.5017, 0.5026, 0.5819], ["Si", 0.6675, 0.8349, 0.5829], ["Si", 0.5062, 0.0029, 0.5746], ["Si", 0.6704, 0.3361, 0.5816], ["Si", 0.8283, 0.6666, 0.5807], ["Si", 0.8326, 0.1627, 0.5823], ["C", 0.1664, 0.6691, 0.5675], ["C", 0.3349, 0.0029, 0.5683], ["C", 0.1718, 0.1682, 0.5699], ["C", 0.3336, 0.506, 0.5684], ["C", 0.5028, 0.8335, 0.5667], ["C", 0.5028, 0.3352, 0.5681], ["C", 0.6648, 0.6693, 0.5675], ["C", 0.8349, 0.0001, 0.5682], ["C", 0.6729, 0.1713, 0.5669], ["C", 0.8345, 0.5019, 0.5677], ["C", 0.999, 0.8344, 0.5672], ["C", 0.9992, 0.3354, 0.5694], ["Si", 0.166, 0.6668, 0.5278], ["Si", 0.3337, 0.001, 0.5277], ["Si", 0.1682, 0.1665, 0.5281], ["Si", 0.3338, 0.5017, 0.5275], ["Si", 0.5006, 0.833, 0.5271], ["Si", 0.5006, 0.3336, 0.5284], ["Si", 0.6666, 0.6672, 0.5279], ["Si", 0.8332, 0.9992, 0.5282], ["Si", 0.6678, 0.1675, 0.5271], ["Si", 0.8335, 0.5007, 0.5281], ["Si", 0.9991, 0.833, 0.5276], ["Si", 0.9992, 0.3338, 0.5278], ["C", 0.1667, 0.5, 0.5144], ["C", 0.3333, 0.8333, 0.5144], ["C", 0.1667, 1.0, 0.5144], ["C", 0.3333, 0.3333, 0.5144], ["C", 0.5, 0.6667, 0.5144], ["C", 0.5, 0.1667, 0.5144], ["C", 0.6667, 0.5, 0.5144], ["C", 0.8333, 0.8333, 0.5144], ["C", 0.6667, 1.0, 0.5144], ["C", 0.8333, 0.3333, 0.5144], ["C", 0.0, 0.6667, 0.5144], ["C", 0.0, 0.1667, 0.5144], ["Si", 0.1667, 0.5, 0.4742], ["Si", 0.3333, 0.8333, 0.4742], ["Si", 0.1667, 1.0, 0.4742], ["Si", 0.3333, 0.3333, 0.4742], ["Si", 0.5, 0.6667, 0.4742], ["Si", 0.5, 0.1667, 0.4742], ["Si", 0.6667, 0.5, 0.4742], ["Si", 0.8333, 0.8333, 0.4742], ["Si", 0.6667, 1.0, 0.4742], ["Si", 0.8333, 0.3333, 0.4742], ["Si", 0.0, 0.6667, 0.4742], ["Si", 0.0, 0.1667, 0.4742], ["C", 0.1667, 0.6667, 0.4609], ["C", 0.3333, 0.0, 0.4609], ["C", 0.1667, 0.1667, 0.4609], ["C", 0.3333, 0.5, 0.4609], ["C", 0.5, 0.8333, 0.4609], ["C", 0.5, 0.3333, 0.4609], ["C", 0.6667, 0.6667, 0.4609], ["C", 0.8333, 0.0, 0.4609], ["C", 0.6667, 0.1667, 0.4609], ["C", 0.8333, 0.5, 0.4609], ["C", 0.0, 0.8333, 0.4609], ["C", 0.0, 0.3333, 0.4609], ["Si", 0.1667, 0.6667, 0.4209], ["Si", 0.3333, 0.0, 0.4209], ["Si", 0.1667, 0.1667, 0.4209], ["Si", 0.3333, 0.5, 0.4209], ["Si", 0.5, 0.8333, 0.4209], ["Si", 0.5, 0.3333, 0.4209], ["Si", 0.6667, 0.6667, 0.4209], ["Si", 0.8333, 0.0, 0.4209], ["Si", 0.6667, 0.1667, 0.4209], ["Si", 0.8333, 0.5, 0.4209], ["Si", 0.0, 0.8333, 0.4209], ["Si", 0.0, 0.3333, 0.4209], ["C", 1.0, 0.5, 0.4076], ["C", 0.1667, 0.8333, 0.4076], ["C", 0.0, 0.0, 0.4076], ["C", 0.1667, 0.3333, 0.4076], ["C", 0.3333, 0.6667, 0.4076], ["C", 0.3333, 0.1667, 0.4076], ["C", 0.5, 0.5, 0.4076], ["C", 0.6667, 0.8333, 0.4076], ["C", 0.5, 1.0, 0.4076], ["C", 0.6667, 0.3333, 0.4076], ["C", 0.8333, 0.6667, 0.4076], ["C", 0.8333, 0.1667, 0.4076], ["Si", 1.0, 0.5, 0.3675], ["Si", 0.1667, 0.8333, 0.3675], ["Si", 0.0, 0.0, 0.3675], ["Si", 0.1667, 0.3333, 0.3675], ["Si", 0.3333, 0.6667, 0.3675], ["Si", 0.3333, 0.1667, 0.3675], ["Si", 0.5, 0.5, 0.3675], ["Si", 0.6667, 0.8333, 0.3675], ["Si", 0.5, 1.0, 0.3675], ["Si", 0.6667, 0.3333, 0.3675], ["Si", 0.8333, 0.6667, 0.3675], ["Si", 0.8333, 0.1667, 0.3675], ["C", 0.1667, 0.6667, 0.3541], ["C", 0.3333, 0.0, 0.3541], ["C", 0.1667, 0.1667, 0.3541], ["C", 0.3333, 0.5, 0.3541], ["C", 0.5, 0.8333, 0.3541], ["C", 0.5, 0.3333, 0.3541], ["C", 0.6667, 0.6667, 0.3541], ["C", 0.8333, 0.0, 0.3541], ["C", 0.6667, 0.1667, 0.3541], ["C", 0.8333, 0.5, 0.3541], ["C", 0.0, 0.8333, 0.3541], ["C", 0.0, 0.3333, 0.3541], ["H", 0.1667, 0.6667, 0.3314], ["H", 0.3333, 0.0, 0.3314], ["H", 0.1667, 0.1667, 0.3314], ["H", 0.3333, 0.5, 0.3314], ["H", 0.5, 0.8333, 0.3314], ["H", 0.5, 0.3333, 0.3314], ["H", 0.6667, 0.6667, 0.3314], ["H", 0.8333, 0.0, 0.3314], ["H", 0.6667, 0.1667, 0.3314], ["H", 0.8333, 0.5, 0.3314], ["H", 0.0, 0.8333, 0.3314], ["H", 0.0, 0.3333, 0.3314], ["Si", 0.9889, 0.4942, 0.9999], ["Si", 0.168, 0.8332, 0.9977], ["Si", 0.0006, 0.0064, 0.0007], ["Si", 0.1608, 0.3333, 0.9993], ["Si", 0.3345, 0.6647, 0.9983], ["Si", 0.3303, 0.168, 0.9961], ["Si", 0.5053, 0.5032, 0.9992], ["Si", 0.6701, 0.8376, 0.0011], ["Si", 0.5009, 0.9948, 0.9991], ["Si", 0.6604, 0.3265, 0.9993], ["Si", 0.8365, 0.6745, 0.9997], ["Si", 0.832, 0.1663, 0.0036], ["C", 0.1642, 0.6636, 0.0114], ["C", 0.3341, 0.0006, 0.0113], ["C", 0.1675, 0.1704, 0.0129], ["C", 0.3332, 0.4986, 0.012], ["C", 0.4985, 0.8299, 0.0135], ["C", 0.4973, 0.3322, 0.0123], ["C", 0.6687, 0.6697, 0.0135], ["C", 0.8342, 0.0011, 0.0152], ["C", 0.6634, 0.1639, 0.0138], ["C", 0.8267, 0.4999, 0.0128], ["C", 0.0041, 0.8381, 0.0128], ["C", 0.9986, 0.335, 0.0144], ["Si", 0.1665, 0.6664, 0.0524], ["Si", 0.3332, 0.0003, 0.0522], ["Si", 0.1676, 0.1677, 0.0529], ["Si", 0.3333, 0.4997, 0.0527], ["Si", 0.4991, 0.8324, 0.0533], ["Si", 0.499, 0.3328, 0.0526], ["Si", 0.667, 0.6668, 0.0534], ["Si", 0.8336, 0.0004, 0.0544], ["Si", 0.666, 0.1661, 0.0536], ["Si", 0.8318, 0.5001, 0.053], ["Si", 0.0012, 0.8343, 0.053], ["Si", 0.9998, 0.3335, 0.0539], ["C", 0.1667, 0.5, 0.0666], ["C", 0.3333, 0.8333, 0.0666], ["C", 0.1667, 1.0, 0.0666], ["C", 0.3333, 0.3333, 0.0666], ["C", 0.5, 0.6667, 0.0666], ["C", 0.5, 0.1667, 0.0666], ["C", 0.6667, 0.5, 0.0666], ["C", 0.8333, 0.8333, 0.0666], ["C", 0.6667, 1.0, 0.0666], ["C", 0.8333, 0.3333, 0.0666], ["C", 0.0, 0.6667, 0.0666], ["C", 0.0, 0.1667, 0.0666], ["Si", 0.1667, 0.5, 0.1068], ["Si", 0.3333, 0.8333, 0.1068], ["Si", 0.1667, 1.0, 0.1068], ["Si", 0.3333, 0.3333, 0.1068], ["Si", 0.5, 0.6667, 0.1068], ["Si", 0.5, 0.1667, 0.1068], ["Si", 0.6667, 0.5, 0.1068], ["Si", 0.8333, 0.8333, 0.1068], ["Si", 0.6667, 1.0, 0.1068], ["Si", 0.8333, 0.3333, 0.1068], ["Si", 0.0, 0.6667, 0.1068], ["Si", 0.0, 0.1667, 0.1068], ["C", 0.1667, 0.6667, 0.1201], ["C", 0.3333, 0.0, 0.1201], ["C", 0.1667, 0.1667, 0.1201], ["C", 0.3333, 0.5, 0.1201], ["C", 0.5, 0.8333, 0.1201], ["C", 0.5, 0.3333, 0.1201], ["C", 0.6667, 0.6667, 0.1201], ["C", 0.8333, 0.0, 0.1201], ["C", 0.6667, 0.1667, 0.1201], ["C", 0.8333, 0.5, 0.1201], ["C", 0.0, 0.8333, 0.1201], ["C", 0.0, 0.3333, 0.1201], ["Si", 0.1667, 0.6667, 0.1602], ["Si", 0.3333, 0.0, 0.1602], ["Si", 0.1667, 0.1667, 0.1602], ["Si", 0.3333, 0.5, 0.1602], ["Si", 0.5, 0.8333, 0.1602], ["Si", 0.5, 0.3333, 0.1602], ["Si", 0.6667, 0.6667, 0.1602], ["Si", 0.8333, 0.0, 0.1602], ["Si", 0.6667, 0.1667, 0.1602], ["Si", 0.8333, 0.5, 0.1602], ["Si", 0.0, 0.8333, 0.1602], ["Si", 0.0, 0.3333, 0.1602], ["C", 1.0, 0.5, 0.1734], ["C", 0.1667, 0.8333, 0.1734], ["C", 0.0, 0.0, 0.1734], ["C", 0.1667, 0.3333, 0.1734], ["C", 0.3333, 0.6667, 0.1734], ["C", 0.3333, 0.1667, 0.1734], ["C", 0.5, 0.5, 0.1734], ["C", 0.6667, 0.8333, 0.1734], ["C", 0.5, 1.0, 0.1734], ["C", 0.6667, 0.3333, 0.1734], ["C", 0.8333, 0.6667, 0.1734], ["C", 0.8333, 0.1667, 0.1734], ["Si", 1.0, 0.5, 0.2135], ["Si", 0.1667, 0.8333, 0.2135], ["Si", 0.0, 0.0, 0.2135], ["Si", 0.1667, 0.3333, 0.2135], ["Si", 0.3333, 0.6667, 0.2135], ["Si", 0.3333, 0.1667, 0.2135], ["Si", 0.5, 0.5, 0.2135], ["Si", 0.6667, 0.8333, 0.2135], ["Si", 0.5, 1.0, 0.2135], ["Si", 0.6667, 0.3333, 0.2135], ["Si", 0.8333, 0.6667, 0.2135], ["Si", 0.8333, 0.1667, 0.2135], ["C", 0.1667, 0.6667, 0.2269], ["C", 0.3333, 0.0, 0.2269], ["C", 0.1667, 0.1667, 0.2269], ["C", 0.3333, 0.5, 0.2269], ["C", 0.5, 0.8333, 0.2269], ["C", 0.5, 0.3333, 0.2269], ["C", 0.6667, 0.6667, 0.2269], ["C", 0.8333, 0.0, 0.2269], ["C", 0.6667, 0.1667, 0.2269], ["C", 0.8333, 0.5, 0.2269], ["C", 0.0, 0.8333, 0.2269], ["C", 0.0, 0.3333, 0.2269], ["H", 0.1667, 0.6667, 0.2496], ["H", 0.3333, 0.0, 0.2496], ["H", 0.1667, 0.1667, 0.2496], ["H", 0.3333, 0.5, 0.2496], ["H", 0.5, 0.8333, 0.2496], ["H", 0.5, 0.3333, 0.2496], ["H", 0.6667, 0.6667, 0.2496], ["H", 0.8333, 0.0, 0.2496], ["H", 0.6667, 0.1667, 0.2496], ["H", 0.8333, 0.5, 0.2496], ["H", 0.0, 0.8333, 0.2496], ["H", 0.0, 0.3333, 0.2496], ["O", 0.6041, 0.3079, 0.8989], ["La", 0.2076, 0.2879, 0.6928], ["N", 0.3678, 0.2688, 0.853], ["N", 0.0058, 0.9335, 0.8514], ["N", 0.0004, 0.5216, 0.6196], ["O", 0.9532, 0.7456, 0.675], ["La", 0.8433, 0.2028, 0.7333], ["La", 0.8793, 0.8967, 0.7485], ["N", 0.4936, 0.5031, 0.6171], ["O", 0.6476, 0.3034, 0.9649], ["O", 0.4913, 0.4685, 0.6757], ["O", 0.5499, 0.5435, 0.9068], ["N", 0.1506, 0.6041, 0.7775], ["N", 0.9317, 0.3292, 0.9049], ["O", 0.1882, 0.3446, 0.7914], ["Sc", 0.5096, 0.6092, 0.7343], ["O", 0.4302, 0.9519, 0.68], ["La", 0.1266, 0.6023, 0.934], ["N", 0.0826, 0.8135, 0.7383], ["La", 0.8715, 0.0022, 0.6521], ["O", 0.1386, 0.3329, 0.9645], ["La", 0.1228, 0.8357, 0.7978], ["O", 0.9951, 0.0195, 0.7046], ["O", 0.0028, 0.9953, 0.6162], ["O", 0.6855, 0.9369, 0.7383], ["O", 0.0912, 0.0324, 0.7796], ["Sc", 0.5504, 0.428, 0.8729], ["La", 0.8829, 0.3979, 0.7995], ["N", 0.4589, 0.6522, 0.7746], ["O", 0.8482, 0.693, 0.9652], ["O", 0.9587, 0.4692, 0.9659], ["Sc", 0.1067, 0.3801, 0.8809], ["La", 0.5332, 0.1884, 0.7023], ["O", 0.5223, 0.5166, 0.9646], ["N", 0.404, 0.6961, 0.7116], ["Sc", 0.5837, 0.8939, 0.7], ["Sc", 0.4734, 0.2193, 0.822], ["La", 0.8624, 0.3321, 0.6506], ["O", 0.4907, 0.785, 0.8364], ["O", 0.026, 0.2496, 0.663], ["O", 0.6972, 0.6122, 0.8501], ["La", 0.3949, 0.971, 0.634], ["La", 0.3227, 0.3618, 0.9346], ["O", 0.0808, 0.3376, 0.7269], ["La", 0.4529, 0.0939, 0.9319], ["La", 0.7397, 0.8619, 0.8645], ["O", 0.6856, 0.3179, 0.8348], ["La", 0.3236, 0.1782, 0.7599], ["O", 0.5025, 0.3442, 0.7893], ["O", 0.2891, 0.1185, 0.7027], ["N", 0.2614, 0.5907, 0.8939], ["O", 0.1492, 0.7146, 0.8382], ["La", 0.7302, 0.4968, 0.9353], ["O", 0.341, 0.6613, 0.9632], ["O", 0.8202, 0.3911, 0.7496], ["La", 0.4714, 0.6501, 0.6491], ["O", 0.8739, 0.6263, 0.7891], ["Sc", 0.1929, 0.0944, 0.8731], ["O", 0.363, 0.0241, 0.803], ["O", 0.9937, 0.0232, 0.9665], ["Sc", 0.1038, 0.9149, 0.7008], ["Sc", 0.9872, 0.6925, 0.6358], ["O", 0.5689, 0.9631, 0.8974], ["O", 0.2481, 0.9669, 0.8966], ["N", 0.3682, 0.1697, 0.6216], ["O", 0.689, 0.8585, 0.9671], ["Sc", 0.7243, 0.6117, 0.6875], ["O", 0.164, 0.8412, 0.6148], ["La", 0.3123, 0.7953, 0.7429], ["O", 0.7161, 0.1235, 0.6889], ["O", 0.8402, 0.1697, 0.7836], ["O", 0.3571, 0.3929, 0.7364], ["O", 0.4726, 0.0649, 0.7425], ["O", 0.8197, 0.9212, 0.9118], ["La", 0.6353, 0.595, 0.7991], ["O", 0.7745, 0.0574, 0.8406], ["La", 0.6134, 0.9319, 0.7951], ["Sc", 0.8966, 0.6038, 0.7465], ["O", 0.1658, 0.8262, 0.9626], ["O", 0.1356, 0.2115, 0.8998], ["O", 0.0354, 0.3655, 0.8399], ["O", 0.6591, 0.8411, 0.6171], ["O", 0.5145, 0.9849, 0.9649], ["La", 0.3514, 0.8182, 0.8713], ["O", 0.6801, 0.7941, 0.6782], ["O", 0.8232, 0.6707, 0.6149], ["O", 0.7751, 0.8591, 0.796], ["N", 0.7313, 0.6387, 0.7308], ["La", 0.897, 0.1477, 0.9388], ["O", 0.6743, 0.3259, 0.6159], ["N", 0.324, 0.1728, 0.9598], ["O", 0.344, 0.711, 0.6156], ["La", 0.551, 0.7563, 0.9311], ["Sc", 0.5329, 0.3698, 0.6397], ["La", 0.9492, 0.6938, 0.8617], ["O", 0.7092, 0.4185, 0.6733], ["La", 0.2668, 0.5697, 0.8175], ["O", 0.8215, 0.1535, 0.6164], ["Sc", 0.2203, 0.4566, 0.7572], ["La", 0.0275, 0.8939, 0.9326], ["O", 0.9533, 0.6662, 0.9096], ["La", 0.7377, 0.2082, 0.8733], ["La", 0.0047, 0.1356, 0.8145]]}, "structure_after_r2scan": {"lattice_angstrom": [[9.228, 5.328, 0.0], [-9.228, 5.328, 0.0], [0.0, 0.0, 47.166]], "sites_fractional": [["Si", 0.9984, 0.5031, 0.5851], ["Si", 0.155, 0.8265, 0.5817], ["Si", 0.0009, 0.0003, 0.5814], ["Si", 0.1664, 0.3351, 0.5749], ["Si", 0.3297, 0.6756, 0.5818], ["Si", 0.3407, 0.1747, 0.5861], ["Si", 0.4985, 0.5028, 0.5823], ["Si", 0.6664, 0.8339, 0.5824], ["Si", 0.5008, 0.0007, 0.5718], ["Si", 0.6678, 0.3356, 0.5822], ["Si", 0.828, 0.6671, 0.5808], ["Si", 0.8319, 0.1604, 0.5823], ["C", 0.1622, 0.666, 0.5679], ["C", 0.3298, 0.9994, 0.5697], ["C", 0.1709, 0.169, 0.5688], ["C", 0.3315, 0.5058, 0.5684], ["C", 0.5009, 0.8336, 0.5667], ["C", 0.5009, 0.3353, 0.5685], ["C", 0.6633, 0.6683, 0.5676], ["C", 0.8331, 0.9987, 0.5679], ["C", 0.6689, 0.1687, 0.5677], ["C", 0.833, 0.5007, 0.5684], ["C", 0.9971, 0.8336, 0.5672], ["C", 0.9968, 0.333, 0.5694], ["Si", 0.1646, 0.6658, 0.5283], ["Si", 0.3319, 0.0, 0.5277], ["Si", 0.1682, 0.1672, 0.5279], ["Si", 0.3331, 0.5013, 0.5276], ["Si", 0.5004, 0.8325, 0.5267], ["Si", 0.5005, 0.3342, 0.5286], ["Si", 0.6666, 0.6668, 0.5281], ["Si", 0.8332, 0.9989, 0.5281], ["Si", 0.6678, 0.1677, 0.527], ["Si", 0.8334, 0.5007, 0.5286], ["Si", 0.9987, 0.8323, 0.5278], ["Si", 0.9992, 0.3334, 0.528], ["C", 0.1667, 0.5, 0.5144], ["C", 0.3333, 0.8333, 0.5144], ["C", 0.1667, 1.0, 0.5144], ["C", 0.3333, 0.3333, 0.5144], ["C", 0.5, 0.6667, 0.5144], ["C", 0.5, 0.1667, 0.5144], ["C", 0.6667, 0.5, 0.5144], ["C", 0.8333, 0.8333, 0.5144], ["C", 0.6667, 1.0, 0.5144], ["C", 0.8333, 0.3333, 0.5144], ["C", 0.0, 0.6667, 0.5144], ["C", 0.0, 0.1667, 0.5144], ["Si", 0.1667, 0.5, 0.4742], ["Si", 0.3333, 0.8333, 0.4742], ["Si", 0.1667, 1.0, 0.4742], ["Si", 0.3333, 0.3333, 0.4742], ["Si", 0.5, 0.6667, 0.4742], ["Si", 0.5, 0.1667, 0.4742], ["Si", 0.6667, 0.5, 0.4742], ["Si", 0.8333, 0.8333, 0.4742], ["Si", 0.6667, 1.0, 0.4742], ["Si", 0.8333, 0.3333, 0.4742], ["Si", 0.0, 0.6667, 0.4742], ["Si", 0.0, 0.1667, 0.4742], ["C", 0.1667, 0.6667, 0.4609], ["C", 0.3333, 0.0, 0.4609], ["C", 0.1667, 0.1667, 0.4609], ["C", 0.3333, 0.5, 0.4609], ["C", 0.5, 0.8333, 0.4609], ["C", 0.5, 0.3333, 0.4609], ["C", 0.6667, 0.6667, 0.4609], ["C", 0.8333, 0.0, 0.4609], ["C", 0.6667, 0.1667, 0.4609], ["C", 0.8333, 0.5, 0.4609], ["C", 0.0, 0.8333, 0.4609], ["C", 0.0, 0.3333, 0.4609], ["Si", 0.1667, 0.6667, 0.4209], ["Si", 0.3333, 0.0, 0.4209], ["Si", 0.1667, 0.1667, 0.4209], ["Si", 0.3333, 0.5, 0.4209], ["Si", 0.5, 0.8333, 0.4209], ["Si", 0.5, 0.3333, 0.4209], ["Si", 0.6667, 0.6667, 0.4209], ["Si", 0.8333, 0.0, 0.4209], ["Si", 0.6667, 0.1667, 0.4209], ["Si", 0.8333, 0.5, 0.4209], ["Si", 0.0, 0.8333, 0.4209], ["Si", 0.0, 0.3333, 0.4209], ["C", 1.0, 0.5, 0.4076], ["C", 0.1667, 0.8333, 0.4076], ["C", 0.0, 0.0, 0.4076], ["C", 0.1667, 0.3333, 0.4076], ["C", 0.3333, 0.6667, 0.4076], ["C", 0.3333, 0.1667, 0.4076], ["C", 0.5, 0.5, 0.4076], ["C", 0.6667, 0.8333, 0.4076], ["C", 0.5, 1.0, 0.4076], ["C", 0.6667, 0.3333, 0.4076], ["C", 0.8333, 0.6667, 0.4076], ["C", 0.8333, 0.1667, 0.4076], ["Si", 1.0, 0.5, 0.3675], ["Si", 0.1667, 0.8333, 0.3675], ["Si", 0.0, 0.0, 0.3675], ["Si", 0.1667, 0.3333, 0.3675], ["Si", 0.3333, 0.6667, 0.3675], ["Si", 0.3333, 0.1667, 0.3675], ["Si", 0.5, 0.5, 0.3675], ["Si", 0.6667, 0.8333, 0.3675], ["Si", 0.5, 1.0, 0.3675], ["Si", 0.6667, 0.3333, 0.3675], ["Si", 0.8333, 0.6667, 0.3675], ["Si", 0.8333, 0.1667, 0.3675], ["C", 0.1667, 0.6667, 0.3541], ["C", 0.3333, 0.0, 0.3541], ["C", 0.1667, 0.1667, 0.3541], ["C", 0.3333, 0.5, 0.3541], ["C", 0.5, 0.8333, 0.3541], ["C", 0.5, 0.3333, 0.3541], ["C", 0.6667, 0.6667, 0.3541], ["C", 0.8333, 0.0, 0.3541], ["C", 0.6667, 0.1667, 0.3541], ["C", 0.8333, 0.5, 0.3541], ["C", 0.0, 0.8333, 0.3541], ["C", 0.0, 0.3333, 0.3541], ["H", 0.1667, 0.6667, 0.3314], ["H", 0.3333, 0.0, 0.3314], ["H", 0.1667, 0.1667, 0.3314], ["H", 0.3333, 0.5, 0.3314], ["H", 0.5, 0.8333, 0.3314], ["H", 0.5, 0.3333, 0.3314], ["H", 0.6667, 0.6667, 0.3314], ["H", 0.8333, 0.0, 0.3314], ["H", 0.6667, 0.1667, 0.3314], ["H", 0.8333, 0.5, 0.3314], ["H", 0.0, 0.8333, 0.3314], ["H", 0.0, 0.3333, 0.3314], ["Si", 0.9856, 0.4919, 0.0003], ["Si", 0.1673, 0.8291, 0.9976], ["Si", 0.0006, 0.004, 0.9985], ["Si", 0.1648, 0.3352, 0.9996], ["Si", 0.3348, 0.6645, 0.9988], ["Si", 0.3307, 0.1621, 0.9965], ["Si", 0.5004, 0.4981, 0.9991], ["Si", 0.6633, 0.8299, 0.0002], ["Si", 0.5041, 0.9954, 0.9999], ["Si", 0.6603, 0.3273, 0.0002], ["Si", 0.833, 0.6689, 0.999], ["Si", 0.8318, 0.1665, 0.0093], ["C", 0.1625, 0.6602, 0.0116], ["C", 0.3343, 0.9966, 0.0116], ["C", 0.166, 0.1675, 0.0121], ["C", 0.3336, 0.4988, 0.0128], ["C", 0.4983, 0.8294, 0.0138], ["C", 0.4957, 0.3295, 0.0126], ["C", 0.6661, 0.6657, 0.0131], ["C", 0.8318, 0.9982, 0.0134], ["C", 0.6646, 0.165, 0.0148], ["C", 0.8259, 0.4987, 0.0135], ["C", 0.0018, 0.8358, 0.0117], ["C", 0.9989, 0.3332, 0.0145], ["Si", 0.166, 0.6659, 0.0524], ["Si", 0.3329, 0.999, 0.0522], ["Si", 0.1676, 0.1668, 0.0525], ["Si", 0.334, 0.4997, 0.0528], ["Si", 0.4986, 0.8315, 0.0533], ["Si", 0.4987, 0.3327, 0.0526], ["Si", 0.666, 0.6657, 0.053], ["Si", 0.8332, 0.999, 0.0543], ["Si", 0.6655, 0.1666, 0.0547], ["Si", 0.8315, 0.5006, 0.0532], ["Si", 0.0012, 0.8342, 0.0524], ["Si", 0.0008, 0.334, 0.0546], ["C", 0.1667, 0.5, 0.0666], ["C", 0.3333, 0.8333, 0.0666], ["C", 0.1667, 1.0, 0.0666], ["C", 0.3333, 0.3333, 0.0666], ["C", 0.5, 0.6667, 0.0666], ["C", 0.5, 0.1667, 0.0666], ["C", 0.6667, 0.5, 0.0666], ["C", 0.8333, 0.8333, 0.0666], ["C", 0.6667, 1.0, 0.0666], ["C", 0.8333, 0.3333, 0.0666], ["C", 0.0, 0.6667, 0.0666], ["C", 0.0, 0.1667, 0.0666], ["Si", 0.1667, 0.5, 0.1068], ["Si", 0.3333, 0.8333, 0.1068], ["Si", 0.1667, 1.0, 0.1068], ["Si", 0.3333, 0.3333, 0.1068], ["Si", 0.5, 0.6667, 0.1068], ["Si", 0.5, 0.1667, 0.1068], ["Si", 0.6667, 0.5, 0.1068], ["Si", 0.8333, 0.8333, 0.1068], ["Si", 0.6667, 1.0, 0.1068], ["Si", 0.8333, 0.3333, 0.1068], ["Si", 0.0, 0.6667, 0.1068], ["Si", 0.0, 0.1667, 0.1068], ["C", 0.1667, 0.6667, 0.1201], ["C", 0.3333, 0.0, 0.1201], ["C", 0.1667, 0.1667, 0.1201], ["C", 0.3333, 0.5, 0.1201], ["C", 0.5, 0.8333, 0.1201], ["C", 0.5, 0.3333, 0.1201], ["C", 0.6667, 0.6667, 0.1201], ["C", 0.8333, 0.0, 0.1201], ["C", 0.6667, 0.1667, 0.1201], ["C", 0.8333, 0.5, 0.1201], ["C", 0.0, 0.8333, 0.1201], ["C", 0.0, 0.3333, 0.1201], ["Si", 0.1667, 0.6667, 0.1602], ["Si", 0.3333, 0.0, 0.1602], ["Si", 0.1667, 0.1667, 0.1602], ["Si", 0.3333, 0.5, 0.1602], ["Si", 0.5, 0.8333, 0.1602], ["Si", 0.5, 0.3333, 0.1602], ["Si", 0.6667, 0.6667, 0.1602], ["Si", 0.8333, 0.0, 0.1602], ["Si", 0.6667, 0.1667, 0.1602], ["Si", 0.8333, 0.5, 0.1602], ["Si", 0.0, 0.8333, 0.1602], ["Si", 0.0, 0.3333, 0.1602], ["C", 1.0, 0.5, 0.1734], ["C", 0.1667, 0.8333, 0.1734], ["C", 0.0, 0.0, 0.1734], ["C", 0.1667, 0.3333, 0.1734], ["C", 0.3333, 0.6667, 0.1734], ["C", 0.3333, 0.1667, 0.1734], ["C", 0.5, 0.5, 0.1734], ["C", 0.6667, 0.8333, 0.1734], ["C", 0.5, 1.0, 0.1734], ["C", 0.6667, 0.3333, 0.1734], ["C", 0.8333, 0.6667, 0.1734], ["C", 0.8333, 0.1667, 0.1734], ["Si", 1.0, 0.5, 0.2135], ["Si", 0.1667, 0.8333, 0.2135], ["Si", 0.0, 0.0, 0.2135], ["Si", 0.1667, 0.3333, 0.2135], ["Si", 0.3333, 0.6667, 0.2135], ["Si", 0.3333, 0.1667, 0.2135], ["Si", 0.5, 0.5, 0.2135], ["Si", 0.6667, 0.8333, 0.2135], ["Si", 0.5, 1.0, 0.2135], ["Si", 0.6667, 0.3333, 0.2135], ["Si", 0.8333, 0.6667, 0.2135], ["Si", 0.8333, 0.1667, 0.2135], ["C", 0.1667, 0.6667, 0.2269], ["C", 0.3333, 0.0, 0.2269], ["C", 0.1667, 0.1667, 0.2269], ["C", 0.3333, 0.5, 0.2269], ["C", 0.5, 0.8333, 0.2269], ["C", 0.5, 0.3333, 0.2269], ["C", 0.6667, 0.6667, 0.2269], ["C", 0.8333, 0.0, 0.2269], ["C", 0.6667, 0.1667, 0.2269], ["C", 0.8333, 0.5, 0.2269], ["C", 0.0, 0.8333, 0.2269], ["C", 0.0, 0.3333, 0.2269], ["H", 0.1667, 0.6667, 0.2496], ["H", 0.3333, 0.0, 0.2496], ["H", 0.1667, 0.1667, 0.2496], ["H", 0.3333, 0.5, 0.2496], ["H", 0.5, 0.8333, 0.2496], ["H", 0.5, 0.3333, 0.2496], ["H", 0.6667, 0.6667, 0.2496], ["H", 0.8333, 0.0, 0.2496], ["H", 0.6667, 0.1667, 0.2496], ["H", 0.8333, 0.5, 0.2496], ["H", 0.0, 0.8333, 0.2496], ["H", 0.0, 0.3333, 0.2496], ["O", 0.6108, 0.2763, 0.8969], ["La", 0.2375, 0.3038, 0.6915], ["N", 0.3762, 0.193, 0.8464], ["N", 0.0067, 0.858, 0.852], ["N", 0.9954, 0.5064, 0.6209], ["O", 0.9512, 0.7977, 0.6733], ["La", 0.8781, 0.1612, 0.7252], ["La", 0.8781, 0.8529, 0.7564], ["N", 0.4855, 0.5047, 0.6175], ["O", 0.6464, 0.2988, 0.9662], ["O", 0.5009, 0.4682, 0.6752], ["O", 0.5265, 0.4823, 0.9056], ["N", 0.1362, 0.5689, 0.7794], ["N", 0.9135, 0.2608, 0.9035], ["O", 0.1869, 0.3144, 0.7859], ["Sc", 0.5306, 0.6347, 0.736], ["O", 0.4107, 0.886, 0.6745], ["La", 0.1285, 0.5717, 0.9367], ["N", 0.0654, 0.7859, 0.7363], ["La", 0.8611, 0.9707, 0.6498], ["O", 0.1511, 0.35, 0.9654], ["La", 0.1116, 0.7937, 0.8039], ["O", 0.0251, 0.0372, 0.7234], ["O", 0.0119, 0.0065, 0.615], ["O", 0.6786, 0.8716, 0.7397], ["O", 0.0931, 0.9932, 0.7874], ["Sc", 0.5286, 0.3662, 0.8708], ["La", 0.8846, 0.3515, 0.7917], ["N", 0.4629, 0.6243, 0.7781], ["O", 0.8375, 0.6748, 0.9643], ["O", 0.9465, 0.4584, 0.9669], ["Sc", 0.0997, 0.3363, 0.8815], ["La", 0.57, 0.2248, 0.7191], ["O", 0.5062, 0.5018, 0.9641], ["N", 0.3828, 0.6803, 0.7185], ["Sc", 0.55, 0.8942, 0.7052], ["Sc", 0.4756, 0.1489, 0.813], ["La", 0.8522, 0.3134, 0.6516], ["O", 0.4879, 0.744, 0.84], ["O", 0.9897, 0.199, 0.6727], ["O", 0.6812, 0.5391, 0.8481], ["La", 0.3734, 0.9631, 0.6357], ["La", 0.2947, 0.3156, 0.9342], ["O", 0.1003, 0.3535, 0.7236], ["La", 0.4513, 0.0723, 0.9317], ["La", 0.7374, 0.7983, 0.8584], ["O", 0.6862, 0.2492, 0.8251], ["La", 0.2639, 0.1775, 0.7587], ["O", 0.494, 0.2707, 0.7793], ["O", 0.3013, 0.1192, 0.7051], ["N", 0.2564, 0.5495, 0.8972], ["O", 0.1543, 0.6696, 0.8417], ["La", 0.7241, 0.472, 0.934], ["O", 0.3465, 0.667, 0.964], ["O", 0.8096, 0.347, 0.7433], ["La", 0.4658, 0.6602, 0.6499], ["O", 0.8636, 0.5819, 0.786], ["Sc", 0.1981, 0.0407, 0.8697], ["O", 0.3729, 0.9362, 0.8005], ["O", 0.9869, 0.0153, 0.964], ["Sc", 0.103, 0.9237, 0.7038], ["Sc", 0.9586, 0.6625, 0.6401], ["O", 0.571, 0.9448, 0.9024], ["O", 0.252, 0.9355, 0.8989], ["N", 0.3628, 0.174, 0.6218], ["O", 0.6735, 0.8395, 0.966], ["Sc", 0.7258, 0.6252, 0.6876], ["O", 0.1432, 0.8219, 0.6165], ["La", 0.2857, 0.7847, 0.7466], ["O", 0.6923, 0.1329, 0.6924], ["O", 0.8537, 0.1181, 0.7797], ["O", 0.3691, 0.3987, 0.7341], ["O", 0.4982, 0.0037, 0.736], ["O", 0.7933, 0.8549, 0.9108], ["La", 0.6233, 0.5292, 0.7962], ["O", 0.7819, 0.0129, 0.8421], ["La", 0.6016, 0.8808, 0.7931], ["Sc", 0.8914, 0.5695, 0.7432], ["O", 0.1659, 0.8164, 0.9628], ["O", 0.1574, 0.179, 0.8926], ["O", 0.0415, 0.329, 0.8401], ["O", 0.6563, 0.8379, 0.6167], ["O", 0.5412, 0.0017, 0.9664], ["La", 0.3543, 0.7818, 0.8737], ["O", 0.6652, 0.7892, 0.6803], ["O", 0.8236, 0.6725, 0.6151], ["O", 0.7586, 0.7937, 0.8029], ["N", 0.7257, 0.605, 0.7313], ["La", 0.8161, 0.0588, 0.9355], ["O", 0.6702, 0.323, 0.6165], ["N", 0.3244, 0.1552, 0.9603], ["O", 0.3446, 0.7156, 0.6151], ["La", 0.5366, 0.692, 0.9303], ["Sc", 0.5315, 0.3743, 0.6388], ["La", 0.9393, 0.6187, 0.863], ["O", 0.7735, 0.4826, 0.6682], ["La", 0.2652, 0.538, 0.8172], ["O", 0.8228, 0.149, 0.6165], ["Sc", 0.2369, 0.4699, 0.7537], ["La", 0.0222, 0.8645, 0.9313], ["O", 0.9532, 0.6315, 0.9109], ["La", 0.7288, 0.1629, 0.8695], ["La", 0.0022, 0.1097, 0.8159]]}, "definitions": "The barrier for holes is the channel's valence edge less the insulator's, and that for electrons is the insulator's conduction edge less the channel's. By our own rule, the glass's valence edge passes over one filled level for every 20 anions, which in oxides usually puts it 0.2 to 0.7 eV under the highest, and with nitrogen can put it further. Its conduction edge passes over up to as many empty levels that are spread over fewer than ten atoms.", "run_times": ["r²SCAN and HSE06 on the channel's crystal (8 atoms): 8 s on 16 vCPUs (Intel Xeon).", "melt, quench and vibrations of the glass with PET-MAD, 6 runs (95 atoms): 594 to 1,835 s each on 4 vCPUs (AMD EPYC, Intel Xeon).", "r²SCAN relaxation of the glass in the DFT code, 6 runs (95 atoms): 384 to 1,148 s each on 16 vCPUs (Intel Xeon).", "levels of the glass in the DFT code, once with HSE06 and twice with dielectric-dependent PBE0, 6 runs (95 atoms): 436 to 797 s each on 16 vCPUs (Intel Xeon).", "melt and quench of the insulator on the channel with PET-MAD, 10 runs (271 atoms): 497 to 1,590 s each on 16 vCPUs (AMD EPYC, Intel Xeon).", "r²SCAN relaxation of the stack in the DFT code, 10 runs (367 atoms): 360 to 826 s each on 16 vCPUs (Intel Xeon)."]}